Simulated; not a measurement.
{"formula": "KHfS2F", "space_group": "P2_1/m", "property": "point defect", "of": {"defect": "S on F's site"}, "method": {"name": "HSE06 supercell at one k-point, with the atoms held where r²SCAN left them after a search in PBEsol, and corrected for its size", "program": "VASP 6.6.1, with our DFT code for the band gap and the permittivities, and pydefect 0.10.1 for the correction"}, "notes": ["Charges from +3 to −1 were calculated, in a supercell of 50 atoms whose images lie 10.3 Å apart. There, at one mean-value k-point, away from Γ, VASP relaxed 18 defect structures with PBEsol, and then, with r²SCAN, the best at each charge that the defect held. A relaxation stops, often at its first step in the second functional, once it is predicted to gain under 4 meV more in the first or 8 meV in the second, and that gain is counted. One that runs out of steps may have up to 50 meV left. The size correction (after Kumagai and Oba) uses a static permittivity of 6 to 27 by axis.", "Only the nearest neighbours are listed, so longer bonds may be left out.", "The remaining notes are on the crystal's structure and ground state.", "The gap in r²SCAN is typically 20 to 30% too narrow, by our tests."], "caution": "Some of these results are doubtful; see the notes after them.", "values": {"host_band_gap_eV": 2.75, "stable_charges": [3, 1, -1], "transition_levels": [{"charges": "+3/+1", "above_valence_band_eV": 0.25, "below_conduction_band_eV": 2.5}, {"charges": "+1/-1", "above_valence_band_eV": 1.77, "below_conduction_band_eV": 0.97}]}, "structure": {"cell": {"a": 7.565, "b": 3.702, "c": 8.61, "beta": 107.87}, "sites": [["K", "2e", 0.203, 0.25, 0.3039], ["Hf", "2e", 0.3259, 0.25, 0.8231], ["S", "2e", 0.657, 0.25, 0.3662], ["S", "2e", 0.6822, 0.25, 0.9657], ["F", "2e", 0.0506, 0.25, 0.7591]], "relaxed_in": "r²SCAN", "starting_structure": "a guess, made by putting other elements into another crystal's structure, and relaxing or resizing it with learned potentials"}, "ground_state": {"method": "r²SCAN", "program": "our DFT code", "energy_above_hull_meV_per_atom": 0, "magnetic_order": "none"}, "notes_on_the_results": {"notes": ["VASP then ran HSE06 on five of the defect's structures and on the perfect cell, with the atoms held. Those are the states that were stable in r²SCAN or might become so, and the hybrid hasn't tested any other charge. The valence-band top is the perfect cell's highest level, moved by r²SCAN's step from its k-point to the true top, and the gap of 2.7 eV is HSE06's by our DFT code. These values leave out spin–orbit coupling, which hardly changes the ground state's gap.", "As the Fermi level rises through the gap, the defect's charge goes from +3 to +1, then −1. (+3/+1) lies 0.25 eV above the valence-band top and 2.50 eV below the conduction-band bottom. It takes more than one electron at once (negative U), and there the charge +2 lies 0.18 eV higher. (+1/−1) lies 1.77 eV above the valence-band top and 0.97 eV below the conduction-band bottom. It takes more than one electron at once (negative U), and there the charge 0 lies 0.39 eV higher.", "Counting from the valence-band top, the study from r²SCAN's energies, in the same gap, has (+3/+1) at 0.19 eV; (+1/−1) at 1.67 eV.", "At a charge of −1, it has 1 Hf at 2.27 Å and 2 K at 2.91 Å, where F had 1 Hf at 1.98 Å and 2 K at 2.60 Å, and lies 0.8 Å off the site. At a charge of +1, it has 1 S at 2.09 Å and 1 Hf at 2.52 Å, where F had 1 Hf at 1.98 Å and 2 K at 2.60 Å (of which 2 K are now 3.07 to 3.76 Å away), and lies 1.7 Å off the site. At a charge of +3, it has 2 S at 2.11 Å and 1 Hf at 2.56 Å, where F had 1 Hf at 1.98 Å and 2 K at 2.60 Å (of which 2 K are now 3.59 to 3.73 Å away), and lies 1.7 Å off the site.", "That near the valence-band top, and at so high a charge, (+3/+1) may not lie in the gap at all, given the error of the correction for the cell's size.", "In the study in r²SCAN, the last hole at a charge of +3 is bound hardly more deeply, if at all, than one that traps itself in the perfect crystal, which gains 0.26 eV with its self-interaction avoided. So it may belong or pass to the host, and that charge may not be stable. HSE06 often makes so wide a gap too narrow, by a few tenths of an eV or, in the widest, by over 2 eV, so levels may lie further from one edge or both than is given, and one just inside the true gap may be missed."], "on_the_method": {"known_error": "This sort of defect wasn't checked systematically, but donors' levels deeper than 0.1 eV were 0.3 eV from measured ones on average, and anion vacancies' 0.5 eV."}}, "run_times": {"this_property": ["Our DFT code, r²SCAN single point (10 atoms, 36 k-points): 15 s on 4 vCPUs (Intel Xeon).", "Our DFT code, HSE06 single point with band energies (10 atoms, 48 k-points, bands at 2 k-points): 1.9 min on 16 vCPUs (Intel Xeon).", "Our DFT code, r²SCAN single point with band energies (10 atoms, 80 k-points, bands at 4 k-points): 20 s on 4 vCPUs (Intel Xeon).", "Our DFT code, r²SCAN DFPT Γ-point phonons, permittivity and Born charges with their ground state (10 atoms, 72 k-points, further k-points of its own for the field's response): 42 s on 16 vCPUs (AMD EPYC).", "pydefect, finite-size charge corrections, 23 runs: 2 to 3 s each on 4 vCPUs, summing to 47 s.", "Its runs, timed or not, include those on the perfect crystal, and the semilocal search for the defect's structures."]}}